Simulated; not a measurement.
{"material": "amorphous Hf₇₂Al₂₈ oxynitride with 50% N", "nominal_atomic_percent": {"Al": 11.25, "Hf": 28.94, "N": 29.9, "O": 29.9}, "how_its_cells_were_made": "The learned potential PET-MAD-S 1.6 cooled 6 melts of about 97 atoms (starting temperature 4300 to 4500 K) at 94 to 99 K/ps, with its pressure corrected to DFT's, to 45% of their starting temperature, and then to 300 K in a few ps. VASP, in r²SCAN+rVV10 without spin, then relaxed each glass's atoms and volume at 0 K. Springs kept the hot anions from pairing. So fast a quench leaves more disorder than a real glass has, and the composition may really crystallise or unmix.", "cell": "Number 3 of 6. One cell's values scatter about the glass's.", "atoms_in_the_cell": {"Al": 11, "Hf": 28, "N": 29, "O": 29}, "structure": {"method": "A learned potential's quench, last relaxed in r²SCAN+rVV10 by our DFT code.", "cubic_cell_side_angstrom": 10.598, "positions_angstrom": {"Al": [[0.73, 0.95, 2.55], [5.54, 4.13, 7.76], [7.49, 10.47, 6.59], [1.66, 9.71, 8.25], [10.04, 5.13, 5.46], [7.1, 9.81, 3.51], [3.82, 4.23, 10.1], [1.15, 9.2, 0.49], [0.37, 5.02, 2.82], [8.02, 3.07, 6.4], [9.99, 8.24, 6.6]], "Hf": [[2.64, 7.59, 5.0], [7.48, 8.45, 8.85], [3.36, 1.88, 7.69], [9.23, 3.07, 0.05], [2.59, 4.37, 5.38], [3.44, 3.01, 2.59], [6.19, 1.7, 1.42], [3.57, 10.3, 2.67], [8.25, 6.37, 3.32], [5.33, 5.7, 5.35], [6.51, 1.23, 8.8], [6.37, 4.84, 0.59], [4.66, 6.83, 8.36], [1.5, 1.23, 5.35], [4.77, 9.58, 6.12], [9.87, 0.56, 8.2], [5.37, 1.93, 4.95], [1.51, 6.77, 8.79], [8.9, 0.03, 0.93], [9.61, 6.28, 0.26], [8.32, 5.61, 7.83], [0.77, 3.81, 8.07], [2.86, 6.65, 1.42], [1.65, 1.58, 10.26], [8.71, 2.53, 3.38], [6.27, 7.9, 1.19], [0.06, 8.51, 3.3], [4.27, 9.64, 9.7]], "N": [[1.9, 2.88, 6.59], [7.73, 0.63, 2.49], [3.66, 0.77, 5.88], [10.5, 2.34, 9.23], [4.46, 3.71, 4.57], [0.45, 10.25, 9.76], [7.39, 2.41, 4.8], [0.09, 9.87, 1.85], [6.89, 4.58, 6.64], [2.87, 0.42, 9.01], [5.95, 10.03, 7.97], [9.29, 4.59, 3.82], [4.36, 7.51, 6.3], [4.78, 1.37, 3.0], [8.93, 7.12, 9.16], [9.6, 4.05, 6.88], [0.79, 0.24, 6.95], [7.68, 6.34, 1.38], [3.06, 8.33, 8.59], [7.91, 1.44, 10.37], [5.4, 4.96, 9.37], [2.33, 1.43, 1.63], [2.57, 3.17, 9.31], [6.43, 10.24, 5.15], [4.78, 3.49, 1.02], [8.74, 9.38, 7.32], [5.31, 2.38, 7.69], [8.06, 1.46, 7.4], [5.56, 8.01, 9.93]], "O": [[10.11, 1.81, 1.45], [0.98, 5.51, 4.59], [1.89, 3.03, 3.96], [5.67, 9.31, 2.45], [0.63, 8.23, 7.82], [10.19, 4.49, 1.22], [3.77, 9.1, 4.33], [7.84, 9.04, 0.31], [0.59, 8.38, 5.23], [2.11, 4.96, 2.06], [1.81, 10.57, 3.71], [10.21, 6.74, 2.44], [8.14, 4.62, 9.82], [7.51, 3.34, 1.65], [10.36, 1.47, 4.05], [5.33, 0.62, 10.57], [6.48, 6.55, 4.03], [1.66, 5.62, 7.14], [0.21, 5.29, 9.38], [4.17, 5.01, 7.03], [3.07, 5.94, 10.02], [8.49, 8.52, 3.51], [6.66, 7.0, 7.71], [1.98, 7.77, 2.93], [3.03, 9.2, 0.88], [0.98, 7.43, 0.25], [4.86, 6.39, 1.48], [9.29, 6.64, 6.15], [3.54, 6.02, 4.31]]}}, "density": {"method": "The volume that VASP's r²SCAN+rVV10 gave after the learned potential's quench.", "known_error": "It was 4% from the measured density (root mean square) in 45 oxide glasses and dense films.", "g_per_cm3": 8.6}, "thermal_conductivity": {"method": "Calculated by the harmonic theory of Allen and Feldman, in r²SCAN+rVV10 without spin, by our plane-wave PAW DFT code. That relaxed the cell's atoms again at its volume, to 0.003 eV/Å, and found its force constants by perturbation theory, at 500 eV and Γ. They were interpolated to 4×4×4 wavevectors, with the long-ranged forces of the Born charges. A mode's diffusivity sums its couplings to the others by the heat flux, and we gave that sum's delta function a Gaussian's standard deviation of 1.3 meV, which is four spacings of the lower half of the modes. The modes have Bose–Einstein statistics, and the structure is frozen at every temperature. Anharmonicity, the long free paths of sound waves, any electrons' heat and a film's interfaces are left out.", "known_error": "It usually reads low, and it failed its check on films. For about 55 bulk oxide glasses at room temperature, it gave a median 0.8 of the measured value, and 0.65 to 1.1 for eight in ten. About a quarter of those were measured as diffusivities, which we multiplied by our own heat capacities. For 19 oxide and nitride films the median was 0.8 too, but that range was 0.5 to 1.6, and it predicted the changes between one laboratory's films no better than assuming none. In–Zn and In–Ga–Zn oxides read 0.45 to 0.75, and no oxide of Hf or Zr could be checked. Other temperatures are nearly unchecked, and the cold values can be much lower still, as Si₃N₄'s was at 100 K.", "at_300_k_w_per_m_k": 0.764, "along_x_y_and_z_at_300_k_w_per_m_k": [0.781, 0.774, 0.736], "by_temperature_w_per_m_k": {"100 K": 0.352, "150 K": 0.492, "200 K": 0.607, "250 K": 0.697, "300 K": 0.764, "400 K": 0.851, "500 K": 0.901, "600 K": 0.931}}, "dielectric_response": {"method": "Perturbation theory in r²SCAN+rVV10 by our DFT code, on a shifted 2×2×2 mesh, with the ions' part from the harmonic modes at Γ. One soft mode can dominate that part in a cell.", "known_error": "These weren't themselves checked against measurements. In 356 oxide cells both constants were a median 2% above those of a method in VASP, whose static constant erred by about 25% against measured oxides. That one was 1.6 to 1.8 times too high for five of nine films with much La or Zr, and only 0.4 to 0.6 of the four highest measured constants, those of Nb₂O₅, SrTa₂O₆, LaLuO₃ and a bismuth borate.", "electronic_dielectric_constant": 5.44, "static_dielectric_constant": 21.8, "mean_born_charges_e": {"Al": 2.88, "Hf": 4.8, "N": -3.13, "O": -2.6}}, "run_times": ["r²SCAN+rVV10 relaxation, perturbation theory with a field and Allen–Feldman sums in our DFT code (97 atoms): 698 s on 16 vCPUs (AMD EPYC)."]}